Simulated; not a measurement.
{"title": "On LaCl₃(10-10), one La atom takes 1 hfac in exchange for the surface's halide", "sort": "ligand exchange", "process": "A model of a step in thermal atomic layer etching. Materials and reagents are varied systematically, so this pair needn't be a known or workable etch.", "surface": "LaCl₃(10-10). The reacting atom is one of the top La atoms, chosen for its low coordination. It starts with 8 Cl as neighbours, of which no Cl is terminal.", "notation": "Each energy is that of its equation's right side less the left, so it's negative where energy is released. What isn't in square brackets is a gas. hfac is hexafluoroacetylacetonate.", "series": [{"series": "On chlorides, heavier halides and chlorinated surfaces, a metal atom takes 1 hfac in exchange for the surface's halide", "what_changes": "the surface", "here": "LaCl₃(10-10)"}, {"series": "On LaCl₃(10-10), one La atom takes 1 of an anionic ligand in exchange for the surface's halide", "what_changes": "the ligand", "here": "hfac"}, {"series": "On LaCl₃(10-10), one La atom takes one hfac after another", "what_changes": "their number", "here": 1}], "method": {"slab": "The slab was cut from the crystal, at r²SCAN+rVV10's lattice, as a stoichiometric and nonpolar one whose ending the learned potential PET-MAD chose. Both its sides were relaxed in r²SCAN+rVV10 before its lowest atoms were held. For this record DFT relaxed all but the 24 held atoms of the slab's 96 (La₂₄Cl₇₂), in a periodic cell of 14.92 by 15.09 Å at 60° (1.96 nm²) that is 32.5 Å high.", "dft": "Plane-wave PAW DFT in our DFT code, with a cutoff of 570 eV (around which the plane waves fade out), the Γ point alone, Gaussian smearing of 0.02 eV and a dipole correction. Each gas is one molecule in a box, at the same cutoff. Structures were converged on r²SCAN+rVV10's own forces, to 0.03 eV/Å unless a doubt says otherwise, by our optimiser, in which a learned potential only chooses the next point. Each energy is then a single point with a search for lower electronic states, magnetic ones included. The values in HSE06-D3(BJ), rev-vdW-DF2, RPBE and ωB97M-V are such single points on r²SCAN+rVV10's structures, and not those methods' own minima or saddles. RPBE has no dispersion term, so can put a state that dispersion binds, as it does a large adsorbed molecule, far too high.", "search": "Each changed surface was searched with the potential PET-MAD-S 1.6, learned from r²SCAN without spin, with D3(BJ) added, in 144 to 480 relaxations from random starts, short hot dynamics, ligands placed anew and hops of anions. Only forms in which every ligand is whole and bonded to the reacting atom, and no other metal atom has moved by over 1.6 Å, were counted. Those counts include a deeper search, from new starts and with more moves of anions, for the surface without its La atom and 3 Cl. The vacancy was also searched without the limit on moves, which gained 0.1 eV at most. Molecules' shapes and spins were searched with the learned potential OrbMol-v2. DFT relaxed the lowest one or few of each, and its own lowest is given. A lower form may exist.", "crystal": "The bulk crystal is LaCl₃ in the space group P6_3/m, relaxed in r²SCAN+rVV10, with a 4×4×5 mesh of k-points."}, "known_errors": ["This sort missed our check against the temperatures at which chlorosilanes and TiCl₄ begin to etch fluoride powders, which tests only an order. Over 17 cases, the energy of an atom's whole removal from one flat face in r²SCAN+rVV10 put 28 of 38 like pairs (74%) in the measured order, where the mark was 75% and chance gives 50%. Those cases rest on seven slabs, and no other ligand or sort of surface was tested.", "A search with twice the effort and another seed led DFT to a form of one of the changed surfaces over 0.1 eV lower in 11 of 46 repeated cases (by up to 1.33 eV). Those repeats were made without any deeper search. On halides, slabs with 1.5 to 2.1 times the atoms changed 12 cases' energies by 0.076 eV on average (2.1% of their mean size), and by at most 0.22. VASP, on the same structures and where it found the same total moments, changed 26 cases' energies by 0.035 eV on average (1.3% of their mean size), and by at most 0.18. A finer k-mesh changed 24 cases' energies by 0.007 eV on average (0.2% of their mean size), and by at most 0.08.", "With two or more ligands on the atom, one search alone can miss a far lower form. ", "Molecules and crystals passed our check of the changes between like cases, against measured or tabulated enthalpies, which include the vibrations that these energies lack. r²SCAN+rVV10's mean errors, with their shares of the enthalpies' mean size, were 0.17 eV (5%) for 19 sublimations of halides, 0.10 eV (9%) for 13 gaseous dimers and adducts, 0.31 eV (33%) for 9 gas reactions that each exchange two to four F for Cl (half of it from InF₃ alone) and 0.33 eV (35%) for 4 reactions that form gaseous acetylacetonates. In the first two groups its values mostly lie above the enthalpies. On r²SCAN+rVV10's structures the four shares were 4, 8, 50 and 52% in HSE06-D3(BJ); 11, 10, 39 and 46% in rev-vdW-DF2; 43, 42, 41 and 53% in RPBE; 4, 5, 35 and 24% in ωB97M-V.", "Energies are electronic ones, extrapolated to no smearing, with no zero-point, thermal or entropy terms and no spin–orbit coupling. They hold for this slab and coverage, and the slab's size wasn't varied for this case.", "These are differences between minima. No barrier was calculated, nor any decomposition of the ligands, and each gas is the one written molecule, though some would condense or form larger ones."], "values": [{"quantity": "energy to take up the last ligand from its acid", "definition": "[the starting surface] + Hhfac → [the surface with 1 hfac on its La atom and 1 Cl fewer] + HCl", "eV": {"r²SCAN+rVV10": -0.2, "HSE06-D3(BJ)": -0.13, "rev-vdW-DF2": -0.13, "RPBE": 0.35, "ωB97M-V": -0.21}, "agreement": "The 4 methods with dispersion agree on the sign, and span 0.08 eV, or 40% of r²SCAN+rVV10's value. RPBE, without dispersion, has the opposite sign to r²SCAN+rVV10."}, {"quantity": "energy for the atom to leave with its ligands", "definition": "[the surface with 1 hfac on its La atom and 1 Cl fewer] → [the surface without its La atom and 3 Cl] + LaCl₂(hfac)", "eV": {"r²SCAN+rVV10": 4.56, "HSE06-D3(BJ)": 4.67, "rev-vdW-DF2": 4.08, "RPBE": 1.44, "ωB97M-V": 4.99}, "agreement": "The 4 methods with dispersion agree on the sign, and span 0.91 eV, or 20% of r²SCAN+rVV10's value. RPBE, without dispersion, has the same sign as r²SCAN+rVV10."}, {"quantity": "energy for the atom to leave as its plain halide", "definition": "[the starting surface] → [the surface without its La atom and 3 Cl] + LaCl₃", "eV": {"r²SCAN+rVV10": 4.93, "HSE06-D3(BJ)": 5.1, "rev-vdW-DF2": 4.51, "RPBE": 2.21, "ωB97M-V": 5.44}, "agreement": "The 4 methods with dispersion agree on the sign, and span 0.93 eV, or 19% of r²SCAN+rVV10's value. RPBE, without dispersion, has the same sign as r²SCAN+rVV10."}, {"quantity": "energy of the whole removal from this site", "definition": "[the starting surface] + Hhfac → [the surface without its La atom and 3 Cl] + LaCl₂(hfac) + HCl", "eV": {"r²SCAN+rVV10": 4.36, "HSE06-D3(BJ)": 4.53, "rev-vdW-DF2": 3.95, "RPBE": 1.79, "ωB97M-V": 4.77}, "agreement": "The 4 methods with dispersion agree on the sign, and span 0.82 eV, or 19% of r²SCAN+rVV10's value. RPBE, without dispersion, has the same sign as r²SCAN+rVV10."}, {"quantity": "energy of the whole removal from the bulk crystal", "definition": "[one La atom's share of the bulk crystal] + Hhfac → LaCl₂(hfac) + HCl", "eV": {"r²SCAN+rVV10": 2.93, "HSE06-D3(BJ)": 3.09, "rev-vdW-DF2": 2.63, "RPBE": 1.08, "ωB97M-V": 3.13}, "agreement": "The 4 methods with dispersion agree on the sign, and span 0.50 eV, or 17% of r²SCAN+rVV10's value. RPBE, without dispersion, has the same sign as r²SCAN+rVV10."}], "states": {"about": "All of these are r²SCAN+rVV10's, unless a key names another method. An atom's number is its place in the cell, and a bonded neighbour is any atom within about 1.3 times the sum of the covalent radii. A slab's gap and edges are those of the whole thin slab at its k-points, surface states and underside included, so they aren't the material's own. Where a molecule has no bound empty level, its LUMO is a state of its box. The dipole is the whole cell's, and is positive where its positive end is on top. Numbers differ from state to state. Positions are those of the reacting atom, its ligands and their bonded neighbours, or of the atoms around a vacancy, with the vacuum along +z.", "each": [{"state": "the starting surface", "formula": "La₂₄Cl₇₂", "bonded_neighbours_Å": {"La22": "8 Cl at 2.87 to 3.00"}, "bonds_that_tie_it_to_the_surface_Å": {"La22": [2.87, 2.87, 2.89, 2.93, 2.95, 2.95, 3.0, 3.0]}, "bader_charges_e": {"La22": 2.14}, "gap_eV": {"r²SCAN+rVV10": 4.34, "HSE06-D3(BJ)": 5.71}, "band_edges_from_the_vacuum_eV": {"r²SCAN+rVV10": {"highest_filled": -8.01, "lowest_empty": -3.68}, "HSE06-D3(BJ)": {"highest_filled": -8.57, "lowest_empty": -2.87}}, "dipole_e_Å": -0.01, "positions_Å": "La22 11.19 1.09 16.20; Cl56 10.42 -1.09 14.37; Cl57 13.23 -1.09 16.48; Cl65 12.98 1.09 13.88; Cl75 10.42 3.28 14.37; Cl76 13.23 3.28 16.48; Cl77 8.31 1.09 15.90; Cl85 10.32 -1.09 17.85; Cl89 10.31 3.28 17.85"}, {"state": "the surface with 1 hfac on its La atom and 1 Cl fewer", "formula": "La₂₄C₅HO₂Cl₇₁F₆", "other_starts_relaxed_by_dft_lie_higher_by_eV": [0.04, 0.05, 0.14], "bonded_neighbours_Å": {"La22": "O96 2.35, Cl85 2.90, Cl77 2.90, Cl57 2.91, Cl56 2.94, Cl65 2.94, Cl75 2.97, Cl76 3.06"}, "bonds_that_tie_it_to_the_surface_Å": {"La22": [2.9, 2.9, 2.91, 2.94, 2.94, 2.97, 3.06]}, "ligands'_bonds_to_metal_atoms_Å": ["hfac: O96–La22 2.35, O108–La20 2.35"], "rise_from_its_starting_place_Å": 0.05, "bader_charges_e": {"La22": 2.18, "O96": -1.24, "O108": -1.24, "sum over the ligands": -0.76}, "gap_eV": {"r²SCAN+rVV10": 3.33, "HSE06-D3(BJ)": 4.17}, "band_edges_from_the_vacuum_eV": {"r²SCAN+rVV10": {"highest_filled": -7.68, "lowest_empty": -4.35}, "HSE06-D3(BJ)": {"highest_filled": -8.14, "lowest_empty": -3.98}}, "dipole_e_Å": 0.18, "positions_Å": "La20 11.21 5.64 16.25; La22 11.21 0.92 16.25; Cl56 10.41 -1.16 14.33; Cl57 13.21 -1.18 16.46; Cl65 12.94 1.08 13.88; Cl75 10.38 3.28 14.65; Cl76 13.13 3.28 16.51; Cl77 8.32 1.06 15.97; Cl85 10.23 -1.33 17.80; O96 11.04 1.84 18.40; C97 11.52 2.05 19.54; C98 11.93 0.77 20.31; F99 10.85 0.07 20.64; F100 12.70 0.02 19.51; F101 12.62 1.04 21.42; C102 11.73 3.27 20.16; C103 11.52 4.50 19.54; C104 11.93 5.77 20.30; F105 12.69 6.54 19.51; F106 12.63 5.51 21.41; F107 10.85 6.47 20.65; O108 11.03 4.71 18.40; H109 12.16 3.27 21.15"}, {"state": "Hhfac", "formula": "C₅H₂O₂F₆", "bonded_neighbours_Å": {"H1": "O14 1.01"}, "bader_charges_e": {"H1": 0.65, "O14": -1.16}}, {"state": "HCl", "formula": "HCl", "bonded_neighbours_Å": {"H1": "Cl2 1.28"}, "bader_charges_e": {"H1": 0.29, "Cl2": -0.29}}, {"state": "the surface without its La atom and 3 Cl", "formula": "La₂₃Cl₆₉", "other_starts_relaxed_by_dft_lie_higher_by_eV": [0.01, 0.19, 0.56], "bonded_neighbours_Å": {"Cl55": "La13 2.77, La14 2.88", "Cl73": "La21 2.77, La20 2.88", "Cl63": "La17 2.80, La16 2.80", "Cl85": "La20 2.76, La16 2.98", "Cl81": "La14 2.76, La17 2.98", "La14": "Cl81 2.76, Cl54 2.85, Cl55 2.88, Cl59 2.89, Cl82 2.90, Cl56 2.90, Cl76 2.94", "La20": "Cl85 2.76, Cl61 2.85, Cl73 2.88, Cl84 2.89, Cl68 2.89, Cl70 2.90, Cl69 2.93", "La16": "9 Cl at 2.80 to 3.09"}, "gap_eV": {"r²SCAN+rVV10": 4.16, "HSE06-D3(BJ)": 5.48}, "dipole_e_Å": 0.16, "positions_Å": "La14 18.58 9.74 15.98; La16 22.20 16.32 14.21; La20 18.58 18.67 15.98; Cl55 17.50 12.23 15.02; Cl63 20.38 14.20 14.05; Cl73 17.50 16.18 15.02; Cl81 20.50 11.62 16.61; Cl85 20.50 16.79 16.61"}, {"state": "LaCl₂(hfac)", "formula": "LaC₅HO₂Cl₂F₆", "bonded_neighbours_Å": {"La1": "O4 2.38, O16 2.38, Cl3 2.59, Cl2 2.59"}, "bader_charges_e": {"La1": 2.16, "Cl2": -0.7, "Cl3": -0.7, "O4": -1.23, "O16": -1.23}, "homo_lumo_gap_eV": {"r²SCAN+rVV10": 3.22, "HSE06-D3(BJ)": 4.13}, "positions_Å": "La1 11.86 7.03 8.49; Cl2 13.57 6.42 6.63; Cl3 12.23 6.29 10.94; O4 10.98 9.23 8.28; C5 9.87 9.73 7.96; C6 9.86 11.27 8.00; F7 10.15 11.69 9.24; F8 10.79 11.75 7.17; F9 8.68 11.79 7.65; C10 8.71 9.06 7.58; C11 8.66 7.67 7.53; C12 7.34 6.98 7.11; F13 7.55 6.22 6.04; F14 6.38 7.86 6.82; F15 6.91 6.20 8.11; O16 9.59 6.86 7.79; H17 7.83 9.63 7.33"}, {"state": "LaCl₃", "formula": "LaCl₃", "bonded_neighbours_Å": {"La1": "Cl3 2.58, Cl4 2.58, Cl2 2.58"}, "bader_charges_e": {"La1": 2.07, "Cl4": -0.69}}]}, "run_times": ["r²SCAN+rVV10 relaxation in our DFT code, with the learned potential PET-MAD choosing the steps, 13 runs (92 to 109 atoms): 38 to 880 s each on 16 vCPUs (AMD EPYC, Intel Xeon).", "r²SCAN+rVV10 single point in our DFT code, with a search for lower electronic states, 13 runs (92 to 109 atoms): 76 to 405 s each on 16 vCPUs (AMD EPYC, Intel Xeon).", "search for low forms with the learned potential PET-MAD and D3(BJ), 5 runs (92 to 109 atoms): 737 to 2,035 s each on 16 vCPUs (AMD EPYC, Intel Xeon).", "search for low forms with the learned potential PET-MAD and D3(BJ) (96 atoms): 1,406 s on 32 vCPUs (AMD EPYC).", "rev-vdW-DF2 single point in our DFT code, with a search for lower electronic states, 4 runs (92 to 109 atoms): 58 to 179 s each on 16 vCPUs (AMD EPYC, Intel Xeon).", "RPBE single point in our DFT code, with a search for lower electronic states, 4 runs (92 to 109 atoms): 40 to 91 s each on 16 vCPUs (AMD EPYC).", "HSE06-D3(BJ) single point in our DFT code, with a search for lower electronic states, 3 runs (92 to 96 atoms): 18 to 22 s each on one H200.", "ωB97M-V single point in our DFT code, with a search for lower electronic states, 2 runs (96 to 109 atoms): 46 to 63 s each on one H100.", "HSE06-D3(BJ) single point in our DFT code, with a search for lower electronic states (109 atoms): 21 s on one H100.", "search for a molecule's low forms with the learned potential OrbMol-v2, 4 runs (2 to 17 atoms): 9 to 86 s each on 8 vCPUs (AMD EPYC, Intel Xeon).", "r²SCAN+rVV10 relaxation of a molecule in our DFT code, with the learned potential OrbMol-v2 choosing the steps, 4 runs (2 to 17 atoms): 13 to 151 s each on 16 vCPUs (AMD EPYC, Intel Xeon).", "r²SCAN+rVV10 single point of a molecule in our DFT code, with a search for lower electronic states, 2 runs (15 to 17 atoms): 29 to 73 s each on 16 vCPUs (AMD EPYC, Intel Xeon 6975P-C).", "rev-vdW-DF2 single point of a molecule in our DFT code, with a search for lower electronic states, 2 runs (15 to 17 atoms): 20 to 52 s each on 16 vCPUs (AMD EPYC, Intel Xeon).", "RPBE single point of a molecule in our DFT code, with a search for lower electronic states, 2 runs (15 to 17 atoms): 13 to 35 s each on 16 vCPUs (AMD EPYC, Intel Xeon).", "HSE06-D3(BJ) single point of a molecule in our DFT code, with a search for lower electronic states (15 atoms): 19 s on one H200.", "ωB97M-V single point of a molecule in our DFT code, with a search for lower electronic states (15 atoms): 22 s on one H200.", "r²SCAN+rVV10 single point of a molecule in our DFT code, with a search for lower electronic states, 2 runs (2 to 4 atoms): 37 to 38 s each on 8 vCPUs (AMD EPYC).", "rev-vdW-DF2 single point of a molecule in our DFT code, with a search for lower electronic states, 2 runs (2 to 4 atoms): 21 to 26 s each on 8 vCPUs (AMD EPYC).", "RPBE single point of a molecule in our DFT code, with a search for lower electronic states, 2 runs (2 to 4 atoms): 9 to 13 s each on 8 vCPUs (AMD EPYC).", "HSE06-D3(BJ) single point of a molecule in our DFT code, with a search for lower electronic states, 2 runs (2 to 4 atoms): 17 to 31 s each on 8 vCPUs (AMD EPYC).", "ωB97M-V single point of a molecule in our DFT code, with a search for lower electronic states, 2 runs (2 to 4 atoms): 60 to 78 s each on 8 vCPUs (AMD EPYC).", "ωB97M-V single point in our DFT code, with a search for lower electronic states, 2 runs (92 atoms): 45 to 48 s each on one H200.", "HSE06-D3(BJ) single point of a molecule in our DFT code, with a search for lower electronic states (17 atoms): 110 s on 16 vCPUs (AMD EPYC).", "ωB97M-V single point of a molecule in our DFT code, with a search for lower electronic states (17 atoms): 176 s on 16 vCPUs (AMD EPYC).", "r²SCAN+rVV10 single point of the bulk crystal in our DFT code, with a search for lower electronic states (8 atoms): 7 s on 16 vCPUs (AMD EPYC).", "rev-vdW-DF2 single point of the bulk crystal in our DFT code, with a search for lower electronic states (8 atoms): 5 s on 16 vCPUs (AMD EPYC).", "RPBE single point of the bulk crystal in our DFT code, with a search for lower electronic states (8 atoms): 5 s on 16 vCPUs (AMD EPYC).", "HSE06-D3(BJ) single point of the bulk crystal in our DFT code, with a search for lower electronic states (8 atoms): 97 s on 16 vCPUs (AMD EPYC).", "ωB97M-V single point of the bulk crystal in our DFT code, with a search for lower electronic states (8 atoms): 18 s on one H200."]}